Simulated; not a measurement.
{"formula": "Ta6Fe5Co", "space_group": "Immm", "property": "magnetocrystalline anisotropy and orbital moments", "method": {"name": "r²SCAN with spin–orbit coupling, in the projected form, by second variation, summed by tetrahedra", "program": "dft", "known_error": "On 20 ferromagnetic metals in our tests, given their measured structures and orders, it had the measured easy direction for 16 and the anisotropy constant within a factor of two for 10, but another order can reverse its sign. r²SCAN has no unique form for spins that can tilt. On 60 random magnets with small cells, in the DFT code but with smearing, older PAW data and coarser k-meshes, the spin–orbit part in its multicollinear form, which we trust less, differed from the projected form's by a median of 21%, and had the other sign for 6. In the projected form, second variation came within 10% of self-consistent runs for 56 of the 58 of those that had both."}, "notes": ["With so heavy an element, second variation can be a third off a self-consistent result.", "The anisotropy is for 0 K, and includes the dipolar energy. We haven't tested the orbital moments against measurements.", "An element's sites are numbered as they come in the structure.", "The remaining notes are on the crystal's structure and ground state.", "r²SCAN puts the magnetic metals Cr, Fe and Co too low in energy beside many of their compounds, so one that has been made can seem unstable, most of all where that element is among its competing phases.", "r²SCAN can give a metal moments that are too large, or that the real one lacks, and can choose the wrong order."], "caution": "Some of these results are doubtful; see the notes after them.", "structure": {"cell": {"a": 4.33, "b": 6.131, "c": 12.986}, "sites": [["Ta", "4g", 0, 0.2482, 0], ["Ta", "8l", 0, 0.2509, 0.3326], ["Fe", "2b", 0, 0.5, 0.5], ["Fe", "4i", 0, 0, 0.1672], ["Fe", "4j", 0.5, 0, 0.3353], ["Co", "2c", 0.5, 0.5, 0]], "relaxed_in": "r²SCAN", "starting_structure": "a calculated one from the Alexandria database"}, "values": {"anisotropy_constant_MJ_per_m3": 0.079, "anisotropy_energy_meV_per_magnetic_atom": 0.014, "easy_axis": "c", "hard_axis": "a", "direction_is_clear_of_the_k_point_error": false, "spin_magnetisation_T": 0.46, "orbital_moments_μB": {"spins along c": {"Ta1": 0.013, "Ta2": 0.005, "Fe1": 0.041, "Fe2": 0.043, "Fe3": 0.044, "Co": 0.089}, "spins along b": {"Ta1": 0.009, "Ta2": 0.006, "Fe1": 0.042, "Fe2": 0.043, "Fe3": 0.043, "Co": 0.088}}}, "ground_state": {"method": "r²SCAN", "program": "dft", "energy_above_hull_meV_per_atom": 43, "magnetic_order": "ferromagnetic"}, "notes_on_the_results": {"notes": ["Spin–orbit coupling is added to the collinear state by second variation. In r²SCAN the spin moments within atomic spheres are Ta1 −0.21, Ta2 −0.23, Fe1 1.63, Fe2 1.58, Fe3 1.63, Co 1.55 μB. The magnetic atoms are taken to be those of Fe1, Fe2, Fe3 and Co.", "The easiest direction comes out as c. Spins along b cost 0.0142 meV per magnetic atom more, and along a, the hardest, 0.0352. The barrier between the first two is K = 0.079 MJ/m³, to within about 0.085 from the k-points and how they are summed. K is too near its error, so which direction is easier isn't settled.", "In meV per magnetic atom, the energy along b less that along c is made of +0.0172 from spin–orbit coupling in second variation with smearing, −0.0030 from removing the smearing and +0.0000 from the dipolar fields between the atoms (without a sample's shape). Half the change in each element's spin–orbit energy is Ta +0.0123, Fe +0.0032, Co −0.0050. That splits what two elements cause together equally between them, and would add up to the first part if second order were exact. Here the shares add up to +0.0105, which is far from it, so they are at best a rough guide to which element causes the anisotropy.", "Orbital moments are means over a site's atoms, projected on orthogonalised (Löwdin) atomic orbitals, in second variation, and positive where parallel to the atom's spin.", "The anisotropy field 2|K|/M would be 0.44 T and the hardness 0.69, but no field, magnetic hardness or energy product is given as a value, since K's sign isn't settled.", "The dipolar part is summed over the spin density of the run without spin–orbit coupling. It leaves out each atom's field on itself, taking an atom to be all the points that lie nearest to it.", "In its projected form, r²SCAN sees the spin density only along the direction that is being tested, so a tilt of the spins away from that direction has no exchange field.", "The finest k-mesh has 6,561 points. The directions' energies are summed on it by tetrahedra, which have no smearing but converge more slowly with the k-mesh. The density, the spin and orbital moments and the elements' shares have a Gaussian smearing of 0.1 eV. The PAW data and the cutoff, of 561 eV, are the defaults of the DFT code."]}, "run_times": {"this_property": ["r²SCAN single point (12 atoms, 243 k-points, spin-polarised): 22 s on 8 vCPUs (Intel Xeon).", "NumPy and SciPy, dipolar sum over the spin density: 3 s on 8 vCPUs (Intel Xeon).", "r²SCAN single point with force-theorem magnetic anisotropy, continued from the converged state, 2 runs (12 atoms, 243 k-points, spin-polarised): 3.8 min (1,944-point k-mesh for the non-self-consistent bands) and 9.6 min (6,561-point k-mesh for the non-self-consistent bands) on 8 vCPUs (Intel Xeon).", "Together these used 1.8 vCPU-hours."]}}